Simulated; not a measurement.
{"step": "CH2CHCC* + O* → CHCHCC* + OH*", "face": "Rh(100)", "about": "Part of a network of reactions for the thermal atomic layer deposition of Rh on itself. The slab was cut from the crystal at rev-vdW-DF2's lattice (a = 3.811 Å), and is 7.6 Å thick, with its lowest 60% of atoms held. In rev-vdW-DF2 its surface energy is 14% above that of the lowest face that was tried, (111). In rev-vdW-DF2's tests of this slab with Cl, CO and an adatom, a finer k-mesh than the energies' moved an energy of adsorption by up to 0.01 eV (0.6%), a wider cell (where the site was the same) by 0.007 eV (0.4%), and more held layers by 0.02 eV (1.1%), where the percentages are of those energies' mean size.", "method": "Plane-wave PAW DFT in our DFT code. rev-vdW-DF2 made the structures and vibrations, from starts that learned potentials proposed, and r²SCAN+rVV10, optB88-vdW and RPBE are single points on those structures. optB88-vdW is close kin to rev-vdW-DF2, so their agreement shows little, and RPBE has no dispersion, so it binds large fragments too weakly. A star marks what is adsorbed. Each fragment is alone in its cell on a clean face, where a film that grows is crowded and rough. Energies are electronic, with no zero-point energy unless they say so. The slab is Rh80, with its lowest 48 atoms held, in a cell of 1.16 nm² by 25 Å, with a dipole correction. Its k-mesh is 2×2 shifted for structures and 3×3 for energies, which are extrapolated from a Gaussian smearing of 0.2 eV. Each energy had a search for lower electronic states. rev-vdW-DF2's also tested for a magnet, and the other methods have spin only where it found one. Wavenumbers are with the slab held still, so by the reduced mass the stretch of a bond to one of its atoms is too low, by up to about half where that atom is much the lighter. Reactants and products are each at their lowest found, and apart, from runs that aren't among those timed here. Atoms count as bonded within 1.22 times the sum of their covalent radii plus 0.1 Å, and hollows of different stacking aren't told apart.", "search": "The learned potential PET-MAD began 18 scans and 40 guesses with the bonds half made, and refined the lowest, which it also tried at 24 other places. Another learned potential climbed from 32 copies of the lowest tops. DFT tried 4 of the lowest paths, and a lower one may exist. Moves between sites and conformers are taken to be faster than the step. One calculator jumped between all these structures, which is the likely cause of any warning on its trajectory's energy.", "known_errors": ["Against 15 barriers of small molecules on Ru, Rh, Ir and NiAl, derived from measurements (three are those of functionals that match molecular beams, one of them RPBE), the mean absolute error was 0.41 eV (46% of the mean size) in rev-vdW-DF2, 0.50 (55%) in r²SCAN+rVV10, 0.35 (39%) in optB88-vdW and 0.16 (18%) in RPBE. On average rev-vdW-DF2 put the 7 from the gas 0.56 eV (77%) too low, the 5 splittings on the surface 0.29 eV (31%) too low and the 3 recombinations 0.28 eV (22%) too high. In rev-vdW-DF2, 29 differences between them of over 0.2 eV (0.87 on average) were 58% off, and 86% had the right sign. So rev-vdW-DF2 missed our pass mark (0.2 eV and 25%, with differences under 50% off and 85% right in sign). RPBE met it. Trends between faces are barely tested. No measured case had a halogen, a precursor or a large ligand, or was on Mo or a silicide.", "A random 162 steps were searched again on PET-MAD alone, about three times as hard and from another seed. In rev-vdW-DF2 its top was over 0.1 eV lower (about 14% of a typical barrier) in 24, and that much higher in 11. Only 10 of the lower ones were converged saddles that lead to the products, and those were at most 0.5 eV lower.", "As a test of the program alone, VASP made r²SCAN+rVV10 single points on the same structures for 1099 steps of smaller fragments without spin. Its barriers differed from our DFT code's by a mean 0.004 eV (0.6% of their mean size), and by at most 0.03."], "outcome": "The top is a saddle that was converged on DFT's forces, with a negative curvature along its mode. DFT relaxations from its two sides gave the structures before and after it. Those could stop at 0.05 eV/Å, so either may be a shelf and no true minimum.", "top_above_the_reactants_eV": {"rev-vdW-DF2": 1.34, "r²SCAN+rVV10": 1.51, "optB88-vdW": 1.33, "RPBE": 1.25, "range": "0.26 eV, 19% of their mean size (0.18 eV without RPBE)"}, "reaction_energy_eV": {"rev-vdW-DF2": -0.1, "r²SCAN+rVV10": -0.11, "optB88-vdW": -0.08, "RPBE": -0.14, "range": "0.06 eV, 56% of their mean size (0.03 eV without RPBE)", "signs": "agree"}, "rates": {"about": "By transition-state theory, at kT/h over the highest in free energy of the top and the two sides, with no tunnelling, diffusion or count of equivalent paths. Where two fragments meet, a constant is per site, and is to be multiplied by both coverages. The adsorbate's atoms vibrate harmonically on a rigid slab, with imaginary modes and those under 50 cm⁻¹ raised to that, which understates the entropy of what is loosely bound.", "°C": [200, 300, 400], "forward": {"rev-vdW-DF2_zero_point_change_to_the_top_eV": -0.14, "rev-vdW-DF2_prefactor_over_the_top_at_300_°C_per_s": "3.9e+12", "log10_rate_constant_per_s": {"rev-vdW-DF2": [-0.3, 2.0, 3.6], "r²SCAN+rVV10": [-2.1, 0.5, 2.3], "optB88-vdW": [-0.1, 2.1, 3.7], "RPBE": [0.7, 2.8, 4.3], "range": [2.8, 2.3, 2.0], "range_without_RPBE": [2.0, 1.6, 1.4]}}, "backward": {"rev-vdW-DF2_zero_point_change_to_the_top_eV": -0.15, "rev-vdW-DF2_prefactor_over_the_top_at_300_°C_per_s": "7.0e+12", "log10_rate_constant_per_s": {"rev-vdW-DF2": [-0.9, 1.5, 3.2], "r²SCAN+rVV10": [-2.8, -0.1, 1.9], "optB88-vdW": [-0.6, 1.8, 3.5], "RPBE": [-0.4, 1.9, 3.6], "range": [2.4, 2.0, 1.7], "range_without_RPBE": [2.2, 1.9, 1.6]}}}, "in_rev-vdW-DF2": {"apart": {"CH2CHCC*": "C to 4 Rh; C to 2 Rh; C to 1 Rh (×2)", "O*": "O to 4 Rh", "CHCHCC*": "C to 4 Rh; C to 2 Rh (×2); C to 1 Rh", "OH*": "O to 2 Rh"}, "along_the_path": {"before": {"eV_against_the_top_on_the_structures_mesh": -1.16, "parting_C5–H7_Å": 1.12, "forming_H7–O8_Å": 3.8, "bonded": "C to 4 Rh; C to 2 Rh; C to 1 Rh (×2); O to 2 Rh"}, "top": {"eV_against_the_top_on_the_structures_mesh": 0.0, "parting_C5–H7_Å": 1.35, "forming_H7–O8_Å": 1.33, "bonded": "C to 4 Rh; C to 2 Rh; C to 1 Rh; O to 2 Rh"}, "after": {"eV_against_the_top_on_the_structures_mesh": -1.41, "parting_C5–H7_Å": 3.44, "forming_H7–O8_Å": 0.98, "bonded": "C to 4 Rh; C to 2 Rh (×2); C to 1 Rh; O to 2 Rh"}}, "at_the_top": {"bonds_to_the_slab_Å": {"C1–Rh(s)": [2.03, 2.07, 2.25, 2.32], "C2–Rh(s)": [2.03, 2.15], "C5–Rh(s)": [2.1], "O8–Rh(s)": [1.98, 1.98]}, "own_bonds_Å": {"C1–C2": 1.38, "C2–C3": 1.41, "C3–H4": 1.1, "C3–C5": 1.41, "C5–H6": 1.1, "C5–H7": 1.35}, "bader_charge_e": -1.14, "bader_charges_e": {"C1": -0.29, "C2": -0.29, "C3": 0.05, "H4": 0.07, "C5": -0.26, "H6": 0.04, "H7": 0.36, "O8": -0.81}, "work_function_eV": {"clean": 5.37, "with_it": 5.09}, "d_band_centre_of_the_bonded_atoms_when_clean_eV": -1.69, "largest_move_of_a_slab_atom_Å": 0.14, "wavenumbers_cm-1": "1436i 140 178 237 304 350 353 355 372 410 438 556 611 708 793 861 1002 1074 1159 1278 1335 1487 2987 3010", "structure_Å": "C1 0.00 0.00 1.06; C2 0.21 -1.27 1.56; C3 0.40 -2.34 2.46; H4 -0.07 -2.30 3.45; C5 1.20 -3.43 2.08; H6 1.25 -4.25 2.82; H7 2.46 -3.08 1.77; O8 3.75 -2.85 1.48; Rh(s) -1.34 -1.52 0.09; Rh(s) -1.33 1.20 0.10; Rh(s) 1.37 -1.47 -0.10; Rh(s) 1.36 1.20 0.08; Rh(s) 1.30 -4.16 0.11; Rh(s) 4.05 -1.46 0.10; Rh(s) 4.07 -4.24 0.11"}}, "run_times": ["a search for a fragment's poses with the learned potential PET-MAD (87 atoms): 764 s on 16 vCPUs (Intel Xeon).", "a search for a step's saddles with the learned potential PET-MAD (88 atoms): 1,806 s on 16 vCPUs (AMD EPYC).", "rev-vdW-DF2 search for a saddle and its ends in our DFT code, with the learned potential PET-MAD choosing the steps, 2 runs (88 atoms): 944 to 1,611 s each on 16 vCPUs (AMD EPYC, Intel Xeon).", "rev-vdW-DF2 relaxation of a slab in our DFT code (80 atoms): 67 s on 16 vCPUs (Intel Xeon).", "rev-vdW-DF2 single point on a slab in our DFT code, with a search for lower electronic states, 3 runs (80 to 88 atoms): 36 to 592 s each on 16 vCPUs (AMD EPYC).", "r²SCAN+rVV10 single point on a slab in our DFT code, with a search for lower electronic states, 2 runs (80 to 88 atoms): 157 to 223 s each on 16 vCPUs (AMD EPYC).", "optB88-vdW single point on a slab in our DFT code, with a search for lower electronic states, 2 runs (80 to 88 atoms): 61 to 129 s each on 16 vCPUs (AMD EPYC, Intel Xeon).", "RPBE single point on a slab in our DFT code, with a search for lower electronic states, 2 runs (80 to 88 atoms): 146 to 153 s each on 16 vCPUs (Intel Xeon).", "searches for saddles and their ends with a learned potential, and not DFT (88 atoms): 6 s on one shared H100.", "rev-vdW-DF2 force constants of an adsorbate by finite differences in our DFT code, 2 runs (88 atoms): 446 to 879 s each on 16 vCPUs (AMD EPYC, Intel Xeon)."]}